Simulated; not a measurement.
{"formula": "CuRhAsO6", "space_group": "P-31c", "property": "phonon spectrum", "method": {"name": "harmonic phonons by finite displacements in r²SCAN", "program": "The DFT code for the forces and phonopy 4.13 for the interpolation, with our own scripts for the force constants and sums", "known_error": "In our tests on crystals that r²SCAN makes magnetic metals, the highest optical frequency at Γ, without any longitudinal shift, was typically 4% from the measured one and at worst 19% (12 crystals), but it gave a stable ferromagnet (hcp Co) a large imaginary mode in two programs."}, "notes": ["The force constants are from frozen waves at 4 distinct wavevectors, on a superlattice that is at least 9 Å across. The softest waves were calculated again with more k-points.", "The electrons are smeared by 0.15 eV, which weakens any anomaly that comes from the Fermi surface.", "On a superlattice under 10 Å across the displacements may be off by 5% or more, since it has few of the long waves on which they rest.", "The sums over the modes are given whether or not the crystal survives to each temperature, and leave out anharmonicity, thermal expansion, the electrons' part and the spins' part.", "The k-points can move a metal's low modes far: in our tests a denser mesh raised one by half in one metal, and made a large imaginary one real in another.", "The spectrum is that of this magnetic state, and weak moments that the real metal lacks could hide an instability.", "An instability that the Fermi surface causes between the calculated wavevectors could be missed, as could a weak one to a uniform strain.", "The Debye temperature is that of a Debye spectrum with the same mean frequency, and can lie far from the usual one, which rests on the sound waves.", "The dispersion's lines are in the reciprocal axes of the conventional cell, and run from Γ up to the wave that doubles the primitive cell. A point with * is interpolated, which is least sure for the lowest branches, and can make a real mode imaginary. On a superlattice under 10 Å across, a low mode with * can be off by half or more, as one was in our test of HfVGe.", "The remaining notes are on the crystal's structure and ground state.", "r²SCAN binds monovalent Cu in oxides too weakly against divalent Cu and the metal, by about 0.1 eV for each Cu atom in our test against measurement. So it makes Cu₂O unstable against CuO and Cu, though the real one is stable.", "Without a U, r²SCAN can turn an insulating oxide or halide with moments into a metal.", "r²SCAN can give a metal moments that are too large, or that the real one lacks, and can choose the wrong order."], "caution": "Some of these results are doubtful; see the notes after them.", "structure": {"cell": {"a": 4.926, "c": 8.56}, "sites": [["Cu", "2b", 0, 0, 0], ["Rh", "2c", "1/3", "2/3", 0.25], ["As", "2d", "2/3", "1/3", 0.25], ["O", "12i", 0.0177, 0.3601, 0.6312]], "relaxed_in": "r²SCAN", "starting_structure": "a calculated one from the Alexandria database"}, "values": {"has_imaginary_modes": false, "highest_frequency_cm-1": 674, "optical_frequencies_at_gamma_cm-1": [36, 36, 152, 154, 169, 173, 173, 187, 201, 208, 208, 251, 251, 296, 296, 301, 315, 315, 317, 328, 328, 369, 369, 384, 384, 387, 433, 470, 470, 475, 475, 486, 486, 529, 531, 548, 548, 575, 575, 596, 596, 611, 617, 621, 621, 624, 635, 648, 652, 665, 665], "frequencies_at_zone_boundary_cm-1": {"A": [38, 38, 38, 38, 102, 102, 158, 158, 190, 190, 190, 190, 198, 198, 266, 266, 266, 266, 306, 306, 326, 326, 326, 326, 376, 376, 376, 376, 412, 412, 479, 479, 479, 479, 514, 514, 514, 514, 530, 530, 574, 574, 574, 574, 613, 613, 630, 630, 649, 649, 652, 652, 652, 652], "M": [97, 124, 127, 129, 138, 143, 155, 162, 168, 169, 181, 212, 223, 236, 241, 242, 248, 265, 279, 300, 303, 305, 311, 324, 337, 354, 362, 381, 407, 423, 478, 488, 493, 507, 510, 530, 531, 537, 551, 555, 561, 573, 573, 589, 589, 593, 621, 625, 643, 648, 652, 657, 663, 666], "L": [114, 114, 127, 127, 137, 137, 160, 160, 171, 171, 186, 186, 232, 232, 242, 242, 266, 266, 280, 280, 304, 304, 327, 327, 341, 341, 364, 364, 415, 415, 485, 485, 501, 501, 517, 517, 537, 537, 549, 549, 570, 570, 576, 576, 600, 600, 623, 623, 647, 647, 647, 647, 669, 669]}, "dispersion_cm-1": {"(ζ, 0, 0)": {"ζ = 0": [0, 0, 0, 36, 36, 152, 154, 169, 173, 173, 187, 201, 208, 208, 251, 251, 296, 296, 301, 315, 315, 317, 328, 328, 369, 369, 384, 384, 387, 433, 470, 470, 475, 475, 486, 486, 529, 531, 548, 548, 575, 575, 596, 596, 611, 617, 621, 621, 624, 635, 648, 651, 665, 665], "ζ = 1/4*": [46, 77, 96, 132, 134, 135, 153, 171, 173, 178, 185, 191, 191, 200, 249, 253, 273, 278, 284, 310, 314, 323, 327, 342, 346, 349, 366, 375, 413, 423, 477, 482, 487, 492, 497, 517, 531, 531, 538, 542, 564, 572, 585, 585, 596, 614, 620, 629, 636, 647, 648, 651, 664, 671], "ζ = 1/2": [97, 124, 127, 129, 138, 143, 155, 162, 168, 169, 181, 212, 223, 236, 241, 242, 248, 265, 279, 300, 303, 305, 311, 324, 337, 354, 362, 381, 407, 423, 478, 488, 493, 507, 510, 530, 531, 537, 551, 555, 561, 573, 573, 589, 589, 593, 621, 625, 643, 648, 652, 657, 663, 666]}, "(ζ, ζ, 0)": {"ζ = 0": [0, 0, 0, 36, 36, 152, 154, 169, 173, 173, 187, 201, 208, 208, 251, 251, 296, 296, 301, 315, 315, 317, 328, 328, 369, 369, 384, 384, 387, 433, 470, 470, 475, 475, 486, 486, 529, 531, 548, 548, 575, 575, 596, 596, 611, 617, 621, 621, 624, 635, 648, 651, 665, 665], "ζ = 1/3*": [134, 139, 139, 143, 146, 146, 157, 157, 157, 158, 197, 197, 224, 224, 238, 238, 240, 270, 287, 287, 307, 307, 323, 329, 336, 336, 371, 371, 403, 417, 484, 491, 501, 501, 523, 523, 524, 541, 550, 550, 569, 569, 579, 579, 592, 596, 620, 620, 650, 650, 656, 656, 658, 665], "ζ = 1/2": [97, 124, 127, 129, 138, 143, 155, 162, 168, 169, 181, 212, 223, 236, 241, 242, 248, 265, 279, 300, 303, 305, 311, 324, 337, 354, 362, 381, 407, 423, 478, 488, 493, 507, 510, 530, 531, 537, 551, 555, 561, 573, 573, 589, 589, 593, 621, 625, 643, 648, 652, 657, 663, 666]}, "(0, 0, ζ)": {"ζ = 0": [0, 0, 0, 36, 36, 152, 154, 169, 173, 173, 187, 201, 208, 208, 251, 251, 296, 296, 301, 315, 315, 317, 328, 328, 369, 369, 384, 384, 387, 433, 470, 470, 475, 475, 486, 486, 529, 531, 548, 548, 575, 575, 596, 596, 611, 617, 621, 621, 624, 635, 648, 651, 665, 665], "ζ = 1/4*": [23, 23, 40, 40, 53, 139, 153, 165, 178, 178, 193, 200, 203, 203, 254, 254, 284, 284, 302, 313, 321, 321, 328, 328, 371, 371, 381, 381, 395, 427, 476, 476, 479, 479, 489, 489, 530, 531, 540, 540, 574, 574, 582, 582, 611, 616, 626, 633, 636, 636, 649, 651, 662, 662], "ζ = 1/2": [38, 38, 38, 38, 102, 102, 158, 158, 190, 190, 190, 190, 198, 198, 266, 266, 266, 266, 306, 306, 326, 326, 326, 326, 376, 376, 376, 376, 412, 412, 479, 479, 479, 479, 514, 514, 514, 514, 530, 530, 574, 574, 574, 574, 613, 613, 630, 630, 649, 649, 652, 652, 652, 652]}}, "density_of_states": {"bin_width_cm-1": 40, "percent_of_modes": [0, 1, 3, 8, 11, 3, 7, 7, 7, 4, 3, 2, 9, 9, 9, 6, 10]}, "mean_frequency_cm-1": 391, "mean_frequency_by_element_cm-1": {"Cu": 176, "Rh": 273, "As": 260, "O": 469}, "debye_temperature_of_the_mean_frequency_K": 750, "widest_gap_cm-1": 37, "branch_groups": [{"branches": 30, "range_cm-1": [0, 433], "kinetic_energy_percent": {"O": 46, "Cu": 20, "As": 18, "Rh": 16}}, {"branches": 24, "range_cm-1": [470, 674], "kinetic_energy_percent": {"O": 92}}], "zero_point_energy_meV_per_atom": 72.7, "vibrational_free_energy_meV_per_atom": {"50 K": 73, "100 K": 72, "200 K": 65, "298 K": 51, "600 K": -26, "1000 K": -182}, "vibrational_entropy_J_per_K_mol_atoms": {"50 K": 0.7, "100 K": 3.4, "200 K": 10.2, "298 K": 16.6, "600 K": 31.3, "1000 K": 43.3}, "isochoric_heat_capacity_J_per_K_mol_atoms": {"50 K": 1.9, "100 K": 6.3, "200 K": 13.8, "298 K": 18.3, "600 K": 22.9, "1000 K": 24.2}, "isochoric_specific_heat_at_298_K_J_per_g_K": 0.487, "mean_on_site_force_constant_N_per_m": {"Cu": 127, "Rh": 616, "As": 382, "O": 229}, "rms_displacement_along_one_axis_at_298_K_Å": {"Cu": 0.073, "Rh": 0.06, "As": 0.065, "O": 0.076}, "rms_displacement_along_one_axis_at_0_K_Å": {"Cu": 0.041, "Rh": 0.03, "As": 0.034, "O": 0.053}, "rms_displacement_by_axis_at_298_K_Å": {"Cu": {"c": 0.08, "perpendicular to c": 0.069}, "Rh": {"c": 0.065, "perpendicular to c": 0.057}, "As": {"c": 0.069, "perpendicular to c": 0.063}, "O": {"c": 0.078, "perpendicular to c": 0.075}}}, "ground_state": {"method": "r²SCAN", "program": "dft", "energy_above_hull_meV_per_atom": 101, "magnetic_order": "ferromagnetic"}, "notes_on_the_results": {"notes": ["The zone's boundary is listed only where a wave doubles the cell. The softest mode there has 33% of its kinetic energy on Rh, 31% on O, 26% on As and 11% on Cu, and moves the atoms mostly perpendicular to c.", "It's calculated as a metal, without LO–TO splitting, so if the real crystal has a gap, the top of each band of modes may be too low.", "The forces are those of its calculated ferromagnetic order at 0 K.", "The remaining notes are on the crystal's structure and ground state.", "The Cu and Rh ions lie on a symmetry axis and, by a rough count from the net moment, may have their d level partly filled, and no run started from a Jahn–Teller distortion that alternates from ion to ion. So r²SCAN could have missed a gap that needs such a distortion, or an order of the orbitals or charges.", "The ground state leaves out spin–orbit coupling, which is strong on Rh, and can change or remove the moments, and with them the order and any gap."]}, "run_times": {"this_property": ["r²SCAN single point, 54 runs (spin-polarised): from 19 s (18 atoms, 600 k-points) to 6.7 min (36 atoms, 300 k-points) on 16 vCPUs, summing to 2.7 h.", "phonopy, phonon spectrum and thermal properties from given force constants (18 atoms): 4 s on 4 vCPUs (Intel Xeon).", "phonopy, phonon density of states from given force constants (18 atoms): 2 s on 4 vCPUs (Intel Xeon).", "phonopy, phonon dispersion from given force constants (18 atoms): 2 s on 4 vCPUs (Intel Xeon).", "Together these used 44 vCPU-hours."]}}